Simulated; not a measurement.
{"formula": "Tl2Hg(SeO3)2", "space_group": "R-3m", "property": "orbital make-up of the electronic states", "method": {"name": "r²SCAN, with Löwdin's projections of the states", "program": "our DFT code", "known_error": "In our tests on 61 crystals, our DFT code and VASP agreed within 0.05 eV on a centre and 1 point on a share nine times in ten, but another choice of orbitals often changes a share by 10 to 60% of itself, and typically moves a centre by 0.1 eV, or by 0.3 for an early metal's d and 0.7 for a metal's p."}, "notes": ["Our DFT code projects the states on free atoms' orbitals, made orthogonal by Löwdin's method, and our own script averages over energy, so counts and shares are approximate.", "A shell's centre is the mean energy of the middle 80% of its filled states, over all its element's atoms, and its marks are the means around their 10% and 90% points. Its count includes its share of the bonds, so a formally empty shell has one too.", "What a shell has below the lowest energy that is counted, as in the 2s bands of N, O and F, is left out, so its count can be short.", "Energies are from the valence-band top, and states are counted down to −12 eV, or −17 for Tl 6s and Hg 5d. A shell may have gaps between its marks, so its centre is a mean and needn't be a level. Weight in a distant band can pull a mark far out, and the centre too.", "The shares of the highest filled and the lowest empty state are means over any states that are degenerate with them. Those within 0.3 eV can differ, since a flatter band nearby can outweigh that state.", "These states are calculated without spin–orbit coupling, which would split Hg 5d, Se 4p and Tl 6p.", "The remaining notes are on the crystal's structure and ground state.", "The gap in r²SCAN is typically 20 to 30% too narrow, by our tests."], "caution": "Some of these results are doubtful; see the notes after them.", "structure": {"cell": {"a": 5.8, "c": 19.728}, "sites": [["Tl", "6c", 0, 0, 0.1948], ["Hg", "3a", 0, 0, 0], ["Se", "6c", 0, 0, 0.3761], ["O", "18h", 0.1534, 0.8466, 0.587]], "relaxed_in": "r²SCAN", "starting_structure": "a calculated one, made by putting other elements into a structure from the Materials Project or the Crystallography Open Database and relaxing it with the learned potential PET-OMat"}, "values": {"filled_shells": {"Tl 6s": {"electrons_per_atom": 1.8, "centre_eV": -2.96, "lower_mark_eV": -5.3, "upper_mark_eV": -0.8}, "Tl 6p": {"electrons_per_atom": 0.6, "centre_eV": -3.31, "lower_mark_eV": -7.2, "upper_mark_eV": -0.9}, "Hg 5d": {"electrons_per_atom": 9.9, "centre_eV": -4.96, "lower_mark_eV": -6.1, "upper_mark_eV": -2.7}, "Se 4p": {"electrons_per_atom": 2.2, "centre_eV": -4.93, "lower_mark_eV": -6.6, "upper_mark_eV": -1.4}, "O 2p": {"electrons_per_atom": 4.9, "centre_eV": -2.75, "lower_mark_eV": -6.3, "upper_mark_eV": -0.6}}, "shares_within_0.3_eV_of_the_valence_band_top_percent": {"O 2p": 61, "Tl 6s": 14, "Se 4p": 10, "Hg 5d": 2, "Tl 6p": 2, "the rest": 11}, "shares_within_0.3_eV_of_the_conduction_band_bottom_percent": {"O 2p": 13, "Se 4p": 11, "Tl 6p": 8, "Tl 6s": 1, "the rest": 67}, "shares_of_the_highest_filled_state_percent": {"O 2p": 49, "Se 4p": 19, "Tl 6s": 13, "the rest": 19}, "shares_of_the_lowest_empty_state_percent": {"Se 4p": 12, "O 2p": 9, "Tl 6p": 7, "Tl 6s": 1, "the rest": 71}}, "ground_state": {"method": "r²SCAN", "program": "our DFT code", "energy_above_hull_meV_per_atom": 7, "magnetic_order": "none"}, "notes_on_the_results": {"notes": ["The rest of the states lies in shells that aren't named, such as most elements' outer s, or in no orbital, as between the atoms. At the conduction-band bottom it is so large that the named shells are a poor description. Most metals' empty p shells aren't projected on, so their neighbours' counts and shares take in part of that weight."]}, "run_times": {"this_property": ["Our DFT code, r²SCAN single point with density of states (11 atoms, 5×5×5 k-mesh, 12×12×12 k-mesh for the density of states): 19 s on 16 vCPUs (Intel Xeon)."]}}